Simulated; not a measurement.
{"subject": "A step of wet etching: the Si–Si bond of SiH₃–SiH₃, attacked in water by F⁻ with NH₄⁺, with 3 further water molecules", "context": "The cluster is a free molecule that stands for one site of silicon, with no lattice to hold it. The etchant is met in ammonium fluoride. Clusters and etchants are crossed systematically, so this needn't be a workable etch, and one step's rate isn't a film's etch rate.", "cluster_smiles": "[SiH3:1][SiH3:2]", "etchant_smiles": "[F-:3].[NH4+]", "numbered_atoms": "1 is the centre, 2 leaves it, and 3 or an atom like it attacks. Protons on N, O, S and halogens are free to move, so the names are of the starting forms.", "total_charge": 0, "method": {"search": "A learned potential (OrbMol-v2), with a correction for the solvent that we fitted to DFT, searched at random for the complexes, intermediates and saddles, with protons passing directly or by way of the other molecules. It kept only paths on which the named etchant breaks the named bond, though a water may bind the centre too, and which leave the cluster's other bonds whole. So an attack by another of the molecules, on another bond or on a capping group may be faster. Most of that search ran on a quicker network that we taught to copy the potential, which then refined the lowest. All structures are closed shells, so no path by way of radicals, or of the solid's own electrons and holes, was searched.", "structures_and_vibrations": "B3LYP-D4 in PySCF, in a C-PCM continuum of water with SMD's radii (but at least 2 Å for metals), then converged the lowest candidates, followed each saddle downhill to both its ends by relaxations in short steps, and gave the vibrations, by differences of its forces. Its basis is def2-SVP on H to F, and def2-TZVP on heavier atoms without the main groups' f functions, with diffuse functions on N, chalcogens and halogens. Every structure, vibration and energy here is from DFT or beyond. ", "energies": "Final energies are single points by PySCF, in the def2-TZVPD basis with density fitting, in SMD's continuum of water at 25 °C, with SMD18's radii for Br and I and at least 2 Å for each metal. Elements past Kr have def2's scalar-relativistic core potentials, and there is no other relativity, no spin–orbit coupling and no counterpoise correction. The second continuum is C-PCM, with 1.2 times the van der Waals radii (1.32 Å for H, and at least 2.4 Å for metals) and no surface tensions. The values in a vacuum are on the same structures. There most ions with two or more negative charges don't bind their last electrons, which only the basis holds in. CCSD(T) is a composite estimate of its basis limit in a vacuum, with ωB97M-V's solvation energy added: Hartree–Fock in quadruple zeta, MP2's correlation extrapolated from triple and quadruple zeta (both by PySCF), and Psi4's DLPNO-CCSD(T) less its local MP2 in triple zeta, with its normal cut-offs, but for a tight one on pairs and looser ones on triples. The bases are jun-cc-pV(n+d)Z for H, B to F and Al to Cl, cc-pwCVnZ for the d block, and aug-cc-pwCVnZ less its highest diffuse shell for the heavier p block, with core potentials from Cu on. The d block's outer cores and the heavier p block's d shells are correlated, and other cores are frozen. On 14 small reactions of ours, the local approximation was 0.014 eV (0.6% of their mean size) from canonical CCSD(T) on average, and at most 0.04 eV (3%), and bound every complex a little too weakly.", "charges_and_bond_orders": "Charges, Wiberg's bond orders (both in intrinsic atomic orbitals) and frontier levels are ωB97M-V's in SMD. Atoms are numbered by their lines in that point's own structure, and angles are in degrees.", "free_energies": "A free energy adds to each method's energy the zero-point and thermal terms of a rigid rotor and harmonic oscillator, with Grimme's free-rotor entropy for soft modes, at 1 mol/L. Each state is the lowest arrangement that was found for it, with no symmetry number or entropy of conformers, so values are for one bond. Changes of conformer and of hydrogen bonds, the moves of protons away from an intermediate's centre or within the reactants' and products' complexes, and a metal's uptake of water are all taken to be fast.", "barriers_and_rates": "The barrier is the largest rise in free energy along the path, from the separate reactants, their complex, or any intermediate that is reached before that rise's top. B3LYP-D4, with estimated thermal terms, judges which minima off the path are so reached. But where such a minimum seemed deep enough to raise the barrier, and its way in lay within about 30 kJ/mol of that top, ωB97M-V at 25 °C settles it for all methods. Every method's barrier is along the path that is lowest by ωB97M-V, which needn't be its own lowest. Rates are Eyring's, with no tunnelling or recrossing. The continuum is that of pure water at 25 °C at every temperature, which is a rough stand-in for a hot or concentrated bath, and its own entropy is counted in the energy. Bringing molecules together costs a gas's entropy here, so a barrier from the separate reactants probably grows too fast with temperature, by roughly 15 kJ/mol in 100 K, and these rates give no reliable activation energy."}, "known_errors": "These calculations missed their check against measurements, in every method. On 31 measured rates of molecules in water, ωB97M-V's barriers are 13 kJ/mol (17%) off on average, which is over a hundredfold in rate. It orders 49 of 53 clearly different pairs of molecules' rates rightly, but its differences are about as far off as the measured ones are large. Against 19 etch rates of Si, Ge and their compounds, each taken as one site's barrier, it's 27 kJ/mol (30%) off, and orders only 16 of 21 clear pairs rightly, so it doesn't predict selectivities. Its 22 activation energies are 30 kJ/mol (51%) too low on average. No molecule tested an oxidation, fluoride's attack on Si, or any bond of Si or Ge but Si–O, and nothing tested HfO₂, ZrO₂, a low-k film or any III–V compound but AlN. For Si–Si and Si–H bonds, ωB97M-V's barriers are 4 kJ/mol (5%) off on average against five etch rates of silicon, in baths with no oxidant. In our own tests, three new searches in place of the one, with an earlier and less thorough way of following them up, moved 102 barriers by 4 kJ/mol (6%) on average, 13 of them by over 10, and by at most 26. Converging and vibrating the structures again in a triple-zeta basis on every atom moved 21 smaller cases' barriers by 1.2 kJ/mol (1.4%) on average, and by at most 4. The forces leave out the grid's response. Adding it, on a finer grid, moved 34 structures' free energies by 0.3 kJ/mol on average (0.4% of a typical barrier), and by at most 3.", "separate_reactants": {"about": "The zero of every level is the cluster alone at 1 mol/L, and the etchant together with its waters at 1 mol/L, each in the continuum. That leaves out the coming together of F⁻ and NH₄⁺ from a dilute bath, whose free energy is −6 kJ/mol by ωB97M-V at 1 mol/L, from three waters round each. The etchant's waters are arranged as in a further search, for forms with fewer hydrogen bonds, whose softer vibrations lower the free energy. ", "cluster": {"centre": "Si1", "centre's_charge": 0.39, "centre's_neighbours": [{"atoms": "Si1–Si2", "group": "SiH₃, which leaves", "length_ang": 2.348, "bond_order": 1.01, "charge": 0.39}, {"atoms": "Si1–H3", "group": "H", "length_ang": 1.487, "bond_order": 0.96, "charge": -0.13, "angle_from_the_leaving_atom": 110}, {"atoms": "Si1–H4", "group": "H", "length_ang": 1.487, "bond_order": 0.96, "charge": -0.13, "angle_from_the_leaving_atom": 110}, {"atoms": "Si1–H5", "group": "H", "length_ang": 1.487, "bond_order": 0.96, "charge": -0.13, "angle_from_the_leaving_atom": 110}], "highest_filled_eV": -10.248, "lowest_empty_eV": 1.155}, "etchant_with_its_waters": {"molecules": "F⁻ + NH₄⁺ + 3 H₂O", "highest_filled_eV": -11.274, "imaginary_modes_counted_as_real_per_cm": ["50i", "33i", "23i", "15i"]}}, "mechanism": "associative: the centre takes a new group, and the bond breaks afterwards", "lowest_path_found": [{"point": "the reactants' complex", "molecules": "Si₂H₆ + F⁻ + NH₄⁺ + 3 H₂O", "free_energy_at_25_C_kJ_per_mol": {"ωB97M-V": 42.1, "PBE0-D3(BJ)": 37.3, "r²SCAN-D4": 40.3, "LC-ωPBE-D3(BJ)": 42.1, "CCSD(T)": 45.7, "ωB97M-V in C-PCM": 43.0}, "energy_without_thermal_terms_by_ωB97M-V_kJ_per_mol": -21.3, "centre": "Si1", "centre's_charge": 0.39, "centre's_neighbours": [{"atoms": "Si1–Si2", "group": "SiH₃, which leaves", "length_ang": 2.347, "bond_order": 1.01, "charge": 0.39}, {"atoms": "Si1–H8", "group": "H", "length_ang": 1.485, "bond_order": 0.96, "charge": -0.13, "angle_from_the_leaving_atom": 111}, {"atoms": "Si1–H9", "group": "H", "length_ang": 1.487, "bond_order": 0.96, "charge": -0.13, "angle_from_the_leaving_atom": 110}, {"atoms": "Si1–H10", "group": "H", "length_ang": 1.487, "bond_order": 0.96, "charge": -0.13, "angle_from_the_leaving_atom": 110}]}, {"point": "saddle 1", "what": "Between the two ends of its descents, Si1–F3 forms.", "unstable_mode_per_cm": "99i", "that_mode_mostly_changes": ["Si1–F3"], "free_energy_at_25_C_kJ_per_mol": {"ωB97M-V": 77.2, "PBE0-D3(BJ)": 75.8, "r²SCAN-D4": 76.8, "LC-ωPBE-D3(BJ)": 82.0, "CCSD(T)": 90.0, "ωB97M-V in C-PCM": 71.3}, "energy_without_thermal_terms_by_ωB97M-V_kJ_per_mol": 5.9, "centre": "Si1", "centre's_charge": 0.47, "centre's_neighbours": [{"atoms": "Si1–Si2", "group": "SiH₃, which leaves", "length_ang": 2.342, "bond_order": 1.0, "charge": 0.37}, {"atoms": "Si1–F3", "group": "F", "length_ang": 2.252, "bond_order": 0.14, "charge": -0.73, "hydrogen_bonds_accepted": 1, "angle_from_the_leaving_atom": 85}, {"atoms": "Si1–H8", "group": "H", "length_ang": 1.484, "bond_order": 0.95, "charge": -0.15, "angle_from_the_leaving_atom": 118}, {"atoms": "Si1–H9", "group": "H", "length_ang": 1.527, "bond_order": 0.86, "charge": -0.23, "angle_from_the_leaving_atom": 97}, {"atoms": "Si1–H10", "group": "H", "length_ang": 1.484, "bond_order": 0.94, "charge": -0.15, "angle_from_the_leaving_atom": 118}]}, {"point": "intermediate 1", "what": "an adduct", "molecules": "Si₂H₆F⁻ + NH₄⁺ + 3 H₂O", "free_energy_at_25_C_kJ_per_mol": {"ωB97M-V": 69.1, "PBE0-D3(BJ)": 68.4, "r²SCAN-D4": 70.0, "LC-ωPBE-D3(BJ)": 76.5, "CCSD(T)": 81.0, "ωB97M-V in C-PCM": 64.2}, "energy_without_thermal_terms_by_ωB97M-V_kJ_per_mol": -3.3, "centre": "Si1", "centre's_charge": 0.54, "centre's_neighbours": [{"atoms": "Si1–Si2", "group": "SiH₃, which leaves", "length_ang": 2.347, "bond_order": 0.98, "charge": 0.34}, {"atoms": "Si1–F3", "group": "F", "length_ang": 1.96, "bond_order": 0.24, "charge": -0.69, "hydrogen_bonds_accepted": 1, "angle_from_the_leaving_atom": 90}, {"atoms": "Si1–H8", "group": "H", "length_ang": 1.491, "bond_order": 0.92, "charge": -0.17, "angle_from_the_leaving_atom": 120}, {"atoms": "Si1–H9", "group": "H", "length_ang": 1.556, "bond_order": 0.81, "charge": -0.28, "angle_from_the_leaving_atom": 91}, {"atoms": "Si1–H10", "group": "H", "length_ang": 1.492, "bond_order": 0.92, "charge": -0.18, "angle_from_the_leaving_atom": 120}]}, {"point": "held point 1", "what": "No lower saddle was found for this part, in which Si1–Si2 breaks. In its place this is the structure relaxed with Si1–Si2 held apart, from which DFT falls to the bonded side when it's let go.", "force_left_on_that_bond_eV_per_ang": 0.14, "free_energy_at_25_C_kJ_per_mol": {"ωB97M-V": 98.1, "PBE0-D3(BJ)": 105.3, "r²SCAN-D4": 104.7, "LC-ωPBE-D3(BJ)": 122.4, "CCSD(T)": 108.3, "ωB97M-V in C-PCM": 90.7}, "energy_without_thermal_terms_by_ωB97M-V_kJ_per_mol": 38.6, "centre": "Si1", "centre's_charge": 1.06, "centre's_neighbours": [{"atoms": "Si1–Si2", "group": "SiH₃, which leaves", "length_ang": 3.815, "bond_order": 0.08, "charge": -0.29}, {"atoms": "Si1–F3", "group": "F", "length_ang": 1.641, "bond_order": 0.59, "charge": -0.6, "hydrogen_bonds_accepted": 0, "angle_from_the_leaving_atom": 172}, {"atoms": "Si1–H8", "group": "H", "length_ang": 1.477, "bond_order": 0.92, "charge": -0.17, "angle_from_the_leaving_atom": 66}, {"atoms": "Si1–H9", "group": "H", "length_ang": 1.473, "bond_order": 0.92, "charge": -0.18, "angle_from_the_leaving_atom": 78}, {"atoms": "Si1–H10", "group": "H", "length_ang": 1.474, "bond_order": 0.92, "charge": -0.17, "angle_from_the_leaving_atom": 78}]}, {"point": "intermediate 2", "what": "an intermediate with the bond broken and a new group on the centre", "molecules": "SiH₃F + SiH₃⁻ + NH₄⁺ + 3 H₂O", "free_energy_at_25_C_kJ_per_mol": {"ωB97M-V": 96.5, "PBE0-D3(BJ)": 106.6, "r²SCAN-D4": 105.1, "LC-ωPBE-D3(BJ)": 122.1, "CCSD(T)": 109.6, "ωB97M-V in C-PCM": 87.0}, "energy_without_thermal_terms_by_ωB97M-V_kJ_per_mol": 32.9, "centre": "Si1", "centre's_charge": 1.06, "centre's_neighbours": [{"atoms": "Si1–Si2", "group": "SiH₃, which leaves", "length_ang": 4.059, "bond_order": 0, "charge": -0.29}, {"atoms": "Si1–F3", "group": "F", "length_ang": 1.663, "bond_order": 0.55, "charge": -0.63, "hydrogen_bonds_accepted": 0, "angle_from_the_leaving_atom": 92}, {"atoms": "Si1–H8", "group": "H", "length_ang": 1.476, "bond_order": 0.92, "charge": -0.18, "angle_from_the_leaving_atom": 164}, {"atoms": "Si1–H9", "group": "H", "length_ang": 1.472, "bond_order": 0.92, "charge": -0.18, "angle_from_the_leaving_atom": 68}, {"atoms": "Si1–H10", "group": "H", "length_ang": 1.472, "bond_order": 0.92, "charge": -0.18, "angle_from_the_leaving_atom": 53}]}, {"point": "held point 2", "what": "No lower saddle was found for this part, in which Si1–O5 forms. In its place this is the structure relaxed with Si1–O5 held apart, from which DFT falls to the bonded side when it's let go.", "force_left_on_that_bond_eV_per_ang": 0.08, "free_energy_at_25_C_kJ_per_mol": {"ωB97M-V": 101.7, "PBE0-D3(BJ)": 112.5, "r²SCAN-D4": 111.7, "LC-ωPBE-D3(BJ)": 127.0, "CCSD(T)": 111.4, "ωB97M-V in C-PCM": 96.5}, "energy_without_thermal_terms_by_ωB97M-V_kJ_per_mol": 44.5, "centre": "Si1", "centre's_charge": 1.08, "centre's_neighbours": [{"atoms": "Si1–Si2", "group": "SiH₃, which leaves", "length_ang": 3.957, "bond_order": 0, "charge": -0.29}, {"atoms": "Si1–F3", "group": "F", "length_ang": 1.636, "bond_order": 0.6, "charge": -0.6, "hydrogen_bonds_accepted": 0, "angle_from_the_leaving_atom": 92}, {"atoms": "Si1–O5", "group": "OH₂", "length_ang": 3.367, "bond_order": 0.04, "charge": -0.85, "hydrogen_bonds_accepted": 0, "angle_from_the_leaving_atom": 87}, {"atoms": "Si1–H8", "group": "H", "length_ang": 1.479, "bond_order": 0.92, "charge": -0.17, "angle_from_the_leaving_atom": 161}, {"atoms": "Si1–H9", "group": "H", "length_ang": 1.473, "bond_order": 0.92, "charge": -0.17, "angle_from_the_leaving_atom": 68}, {"atoms": "Si1–H10", "group": "H", "length_ang": 1.474, "bond_order": 0.92, "charge": -0.17, "angle_from_the_leaving_atom": 55}]}, {"point": "intermediate 3", "what": "an intermediate with the bond broken and a new group on the centre", "molecules": "SiH₅OF + SiH₃⁻ + NH₄⁺ + 2 H₂O", "free_energy_at_25_C_kJ_per_mol": {"ωB97M-V": 96.6, "PBE0-D3(BJ)": 107.0, "r²SCAN-D4": 106.0, "LC-ωPBE-D3(BJ)": 121.6, "CCSD(T)": 110.4, "ωB97M-V in C-PCM": 88.9}, "energy_without_thermal_terms_by_ωB97M-V_kJ_per_mol": 31.5, "centre": "Si1", "centre's_charge": 1.06, "centre's_neighbours": [{"atoms": "Si1–Si2", "group": "SiH₃, which leaves", "length_ang": 4.243, "bond_order": 0, "charge": -0.29}, {"atoms": "Si1–F3", "group": "F", "length_ang": 1.692, "bond_order": 0.5, "charge": -0.66, "hydrogen_bonds_accepted": 0, "angle_from_the_leaving_atom": 93}, {"atoms": "Si1–O5", "group": "OH₂", "length_ang": 2.192, "bond_order": 0.26, "charge": -0.74, "hydrogen_bonds_accepted": 0, "angle_from_the_leaving_atom": 88}, {"atoms": "Si1–H8", "group": "H", "length_ang": 1.478, "bond_order": 0.91, "charge": -0.19, "angle_from_the_leaving_atom": 167}, {"atoms": "Si1–H9", "group": "H", "length_ang": 1.476, "bond_order": 0.91, "charge": -0.2, "angle_from_the_leaving_atom": 68}, {"atoms": "Si1–H10", "group": "H", "length_ang": 1.474, "bond_order": 0.91, "charge": -0.19, "angle_from_the_leaving_atom": 52}]}, {"point": "saddle 2", "what": "Between the two ends of its descents, H20 moves from O6 to Si2.", "unstable_mode_per_cm": "884i", "that_mode_mostly_changes": ["O6–H20", "Si2–H20"], "free_energy_at_25_C_kJ_per_mol": {"ωB97M-V": 99.8, "PBE0-D3(BJ)": 104.2, "r²SCAN-D4": 98.8, "LC-ωPBE-D3(BJ)": 118.1, "CCSD(T)": 113.5, "ωB97M-V in C-PCM": 91.7}, "energy_without_thermal_terms_by_ωB97M-V_kJ_per_mol": 43.1, "centre": "Si1", "centre's_charge": 1.06, "centre's_neighbours": [{"atoms": "Si1–Si2", "group": "SiH₃, which leaves", "length_ang": 4.409, "bond_order": 0, "charge": -0.09}, {"atoms": "Si1–F3", "group": "F", "length_ang": 1.735, "bond_order": 0.45, "charge": -0.69, "hydrogen_bonds_accepted": 0, "angle_from_the_leaving_atom": 143}, {"atoms": "Si1–O6", "group": "OH₂", "length_ang": 1.974, "bond_order": 0.37, "charge": -0.74, "hydrogen_bonds_accepted": 1, "angle_from_the_leaving_atom": 38}, {"atoms": "Si1–H8", "group": "H", "length_ang": 1.483, "bond_order": 0.9, "charge": -0.21, "angle_from_the_leaving_atom": 124}, {"atoms": "Si1–H9", "group": "H", "length_ang": 1.482, "bond_order": 0.9, "charge": -0.21, "angle_from_the_leaving_atom": 67}, {"atoms": "Si1–H10", "group": "H", "length_ang": 1.484, "bond_order": 0.9, "charge": -0.21, "angle_from_the_leaving_atom": 72}], "other_changing_bonds": [{"atoms": "Si2–H20", "length_ang": 1.924, "bond_order": 0.46}, {"atoms": "O6–H20", "length_ang": 1.171, "bond_order": 0.46}]}, {"point": "the products' complex", "molecules": "SiH₄OF⁻ + SiH₄ + NH₄⁺ + 2 H₂O", "free_energy_at_25_C_kJ_per_mol": {"ωB97M-V": -29.2, "PBE0-D3(BJ)": -9.4, "r²SCAN-D4": -18.6, "LC-ωPBE-D3(BJ)": -13.9, "CCSD(T)": -17.1, "ωB97M-V in C-PCM": -38.1}, "energy_without_thermal_terms_by_ωB97M-V_kJ_per_mol": -95.3, "centre": "Si1", "centre's_charge": 1.07, "centre's_neighbours": [{"atoms": "Si1–Si2", "group": "SiH₄, which leaves", "length_ang": 4.135, "bond_order": 0, "charge": 0.57}, {"atoms": "Si1–F3", "group": "F", "length_ang": 1.775, "bond_order": 0.42, "charge": -0.7, "hydrogen_bonds_accepted": 0}, {"atoms": "Si1–O5", "group": "OH", "length_ang": 1.857, "bond_order": 0.47, "charge": -0.87, "hydrogen_bonds_accepted": 2}, {"atoms": "Si1–H8", "group": "H", "length_ang": 1.489, "bond_order": 0.88, "charge": -0.23}, {"atoms": "Si1–H9", "group": "H", "length_ang": 1.492, "bond_order": 0.89, "charge": -0.22}, {"atoms": "Si1–H10", "group": "H", "length_ang": 1.491, "bond_order": 0.89, "charge": -0.23}], "imaginary_modes_counted_as_real_per_cm": ["12i"]}], "barrier": {"at_25_C_kJ_per_mol": {"ωB97M-V": 101.7, "PBE0-D3(BJ)": 112.5, "r²SCAN-D4": 111.7, "LC-ωPBE-D3(BJ)": 127.0, "CCSD(T)": 113.5, "ωB97M-V in C-PCM": 96.5}, "range_over_the_methods_kJ_per_mol": 30.5, "that_range_as_percent_of_ωB97M-V's_barrier": 30, "by_ωB97M-V_it_runs": "from the separate reactants to held point 2", "its_parts_by_ωB97M-V_kJ_per_mol": {"energy_in_a_vacuum": 87.5, "the_continuum": -43.0, "zero_point_energy": 5.5, "thermal_enthalpy": -1.5, "minus_T_times_entropy": 53.2}, "the_same_rise_by_the_structures'_B3LYP-D4_kJ_per_mol": 126.1}, "rates": [{"celsius": 25, "barrier_by_ωB97M-V_kJ_per_mol": 101.7, "log10_of_the_rate_per_second_with_1_mol_per_L_of_etchant_with_its_parts_together": {"ωB97M-V": -5.0, "PBE0-D3(BJ)": -6.9, "r²SCAN-D4": -6.8, "LC-ωPBE-D3(BJ)": -9.5, "CCSD(T)": -7.1, "ωB97M-V in C-PCM": -4.1}}, {"celsius": 80, "barrier_by_ωB97M-V_kJ_per_mol": 111.1, "log10_of_the_rate_per_second_with_1_mol_per_L_of_etchant_with_its_parts_together": {"ωB97M-V": -3.6, "PBE0-D3(BJ)": -5.2, "r²SCAN-D4": -5.0, "LC-ωPBE-D3(BJ)": -7.3, "CCSD(T)": -5.5, "ωB97M-V in C-PCM": -2.8}}], "another_path": {"mechanism": "associative: the centre takes a new group, and the bond breaks afterwards", "points": ["the reactants' complex", "saddle 1", "intermediate 1", "held point 1", "intermediate 2", {"point": "saddle 3", "what": "Between the two ends of its descents, H16 moves from N4 to O6 and H20 moves from O6 to Si2.", "unstable_mode_per_cm": "1294i", "that_mode_mostly_changes": ["O6–H20", "Si2–H20"], "free_energy_at_25_C_kJ_per_mol": {"ωB97M-V": 112.9, "PBE0-D3(BJ)": 114.6, "r²SCAN-D4": 105.9, "LC-ωPBE-D3(BJ)": 130.5, "CCSD(T)": 124.1, "ωB97M-V in C-PCM": 102.7}, "energy_without_thermal_terms_by_ωB97M-V_kJ_per_mol": 65.0, "centre": "Si1", "centre's_charge": 1.07, "centre's_neighbours": [{"atoms": "Si1–Si2", "group": "SiH₃, which leaves", "length_ang": 3.644, "bond_order": 0.03, "charge": 0.05}, {"atoms": "Si1–F3", "group": "F", "length_ang": 1.639, "bond_order": 0.6, "charge": -0.6, "hydrogen_bonds_accepted": 0, "angle_from_the_leaving_atom": 162}, {"atoms": "Si1–H8", "group": "H", "length_ang": 1.474, "bond_order": 0.92, "charge": -0.17, "angle_from_the_leaving_atom": 62}, {"atoms": "Si1–H9", "group": "H", "length_ang": 1.473, "bond_order": 0.92, "charge": -0.17, "angle_from_the_leaving_atom": 69}, {"atoms": "Si1–H10", "group": "H", "length_ang": 1.477, "bond_order": 0.92, "charge": -0.17, "angle_from_the_leaving_atom": 92}], "other_changing_bonds": [{"atoms": "Si2–H20", "length_ang": 1.811, "bond_order": 0.59}, {"atoms": "N4–H16", "length_ang": 1.072, "bond_order": 0.71}, {"atoms": "O6–H20", "length_ang": 1.279, "bond_order": 0.36}]}, "the products' complex"], "barrier_at_25_C_kJ_per_mol": {"ωB97M-V": 112.9, "PBE0-D3(BJ)": 114.6, "r²SCAN-D4": 105.9, "LC-ωPBE-D3(BJ)": 130.5, "CCSD(T)": 124.1, "ωB97M-V in C-PCM": 102.7}}, "a_third_path": {"mechanism": "associative: the centre takes a new group, and the bond breaks afterwards", "points": ["the reactants' complex", "saddle 1", "intermediate 1", {"point": "saddle 4", "what": "Between the two ends of its descents, Si1–Si2 breaks, H16 moves from N4 to O6 and H21 moves from O6 to Si2.", "unstable_mode_per_cm": "1352i", "that_mode_mostly_changes": ["O6–H21", "Si2–H21"], "free_energy_at_25_C_kJ_per_mol": {"ωB97M-V": 113.7, "PBE0-D3(BJ)": 114.5, "r²SCAN-D4": 104.6, "LC-ωPBE-D3(BJ)": 130.4, "CCSD(T)": 124.6, "ωB97M-V in C-PCM": 104.0}, "energy_without_thermal_terms_by_ωB97M-V_kJ_per_mol": 67.1, "centre": "Si1", "centre's_charge": 1.07, "centre's_neighbours": [{"atoms": "Si1–Si2", "group": "SiH₃, which leaves", "length_ang": 3.58, "bond_order": 0.05, "charge": 0.04}, {"atoms": "Si1–F3", "group": "F", "length_ang": 1.638, "bond_order": 0.6, "charge": -0.6, "hydrogen_bonds_accepted": 0, "angle_from_the_leaving_atom": 168}, {"atoms": "Si1–H8", "group": "H", "length_ang": 1.473, "bond_order": 0.92, "charge": -0.17, "angle_from_the_leaving_atom": 79}, {"atoms": "Si1–H9", "group": "H", "length_ang": 1.473, "bond_order": 0.92, "charge": -0.17, "angle_from_the_leaving_atom": 80}, {"atoms": "Si1–H10", "group": "H", "length_ang": 1.477, "bond_order": 0.91, "charge": -0.17, "angle_from_the_leaving_atom": 62}], "other_changing_bonds": [{"atoms": "Si2–H21", "length_ang": 1.806, "bond_order": 0.6}, {"atoms": "N4–H16", "length_ang": 1.075, "bond_order": 0.71}, {"atoms": "O6–H21", "length_ang": 1.298, "bond_order": 0.35}]}, "the products' complex"], "barrier_at_25_C_kJ_per_mol": {"ωB97M-V": 113.7, "PBE0-D3(BJ)": 114.5, "r²SCAN-D4": 104.6, "LC-ωPBE-D3(BJ)": 130.4, "CCSD(T)": 124.6, "ωB97M-V in C-PCM": 104.0}}, "net_reaction": {"about": "That bond's reaction with the neutral reagent, between separate molecules in the continuum with no explicit water, each at 1 mol/L but for water, which is pure. Against eight measured equilibria, ωB97M-V's net reactions are 28 kJ/mol (109%) too favourable for the four in which HF replaces a borate's OH, and 6 (47%) off on average for the rest. Against the NBS tables (Wagman et al., J. Phys. Chem. Ref. Data 11, Suppl. 2, 1982), ωB97M-V in SMD hydrates a lone HF 14 kJ/mol (43%) too weakly, and a water 4 kJ/mol (16%) too strongly, which by itself makes the side with HF too high.", "smiles": "F + [SiH3][SiH3] >> F[SiH3] + [SiH4]", "free_energy_at_25_C_kJ_per_mol": {"ωB97M-V": -116.2, "PBE0-D3(BJ)": -93.1, "r²SCAN-D4": -108.8, "LC-ωPBE-D3(BJ)": -101.3, "CCSD(T)": -111.1, "ωB97M-V in C-PCM": -117.5}, "energy_without_thermal_terms_by_ωB97M-V_kJ_per_mol": -111.5}, "starts_in_the_search": 9576, "doubts": ["Some of these results are doubtful; see the notes after them."], "series": ["Si–SiH₃, with H or SiH₃ on the centre, in which what changes is the number of SiH₃ groups on the centre", "Si–SiH₃, with H or OH on the centre, in which what changes is the number of OH groups on the centre", "Si–SiH₃, with H or F on the centre, in which what changes is the number of F groups on the centre", "MH₃–M′H₃, in which what changes is the elements M and M′", "Si–SiH₃, with H or NH₂ on the centre, in which what changes is the number of NH₂ groups on the centre", "SiH₃–SiH₃ with each etchant"], "structures_ang": {"the separate cluster": ["Si 0.959 0.636 -0.232", "Si -0.959 -0.636 0.233", "H 0.786 1.385 -1.506", "H 1.211 1.614 0.860", "H 2.148 -0.247 -0.360", "H -1.225 -1.594 -0.873", "H -0.777 -1.407 1.492", "H -2.143 0.249 0.387"], "the reactants' complex": ["Si 0.697 0.220 -2.049", "Si -1.586 0.000 -2.547", "F -0.950 0.664 1.987", "N 1.655 0.526 1.992", "O -1.787 2.485 0.321", "O -1.064 -1.810 1.227", "O 1.642 -2.187 1.105", "H 0.903 1.115 -0.881", "H 1.290 -1.108 -1.741", "H 1.418 0.796 -3.216", "H -2.181 1.319 -2.883", "H -1.757 -0.904 -3.717", "H -2.324 -0.582 -1.396", "H 2.071 0.662 2.918", "H 1.835 -0.448 1.662", "H 2.074 1.193 1.336", "H 0.596 0.663 2.028", "H -1.455 1.785 0.947", "H -1.019 2.712 -0.223", "H -1.545 -1.852 0.387", "H -1.086 -0.847 1.496", "H 1.920 -2.267 0.180", "H 0.652 -2.136 1.069"], "saddle 1": ["Si -0.639 -1.091 -2.471", "Si 0.643 0.807 -1.981", "F 0.851 -2.203 -1.199", "N -1.699 -0.040 1.460", "O -0.265 2.368 1.790", "O 0.617 -1.557 1.192", "O 1.941 0.745 1.844", "H -0.111 -2.064 -3.457", "H -1.680 -0.387 -3.340", "H -1.532 -1.622 -1.411", "H 0.978 1.517 -3.251", "H 1.918 0.587 -1.251", "H -0.172 1.762 -1.174", "H -1.298 0.921 1.579", "H -2.275 -0.075 0.612", "H -0.898 -0.716 1.375", "H -2.280 -0.281 2.270", "H -0.274 2.840 0.943", "H 0.590 1.865 1.790", "H 0.731 -1.858 0.218", "H 0.770 -2.338 1.744", "H 2.555 0.941 1.121", "H 1.528 -0.121 1.597"], "intermediate 1": ["Si -0.518 -1.002 -2.331", "Si 0.916 0.833 -2.044", "F 0.669 -2.099 -1.223", "N -1.773 -0.221 1.550", "O -0.517 2.295 1.530", "O 0.666 -1.586 1.296", "O 1.801 0.862 1.839", "H -0.235 -2.011 -3.392", "H -1.470 -0.146 -3.217", "H -1.555 -1.306 -1.302", "H 2.133 0.645 -1.203", "H 0.162 1.980 -1.455", "H 1.392 1.306 -3.379", "H -1.435 0.772 1.526", "H -2.364 -0.409 0.733", "H -0.934 -0.847 1.522", "H -2.314 -0.389 2.405", "H -0.527 2.671 0.636", "H 0.373 1.865 1.613", "H 0.703 -1.837 0.326", "H 0.916 -2.378 1.795", "H 2.441 1.050 1.135", "H 1.470 -0.048 1.640"], "held point 1": ["Si 0.857 0.515 -2.015", "Si -2.535 2.013 -1.116", "F 2.314 0.023 -2.587", "N 1.266 0.280 2.132", "O 2.389 -1.790 0.596", "O -0.203 -2.575 0.202", "O -1.296 -0.188 1.064", "H 0.393 1.574 -2.935", "H 1.106 1.027 -0.656", "H -0.014 -0.673 -2.040", "H -2.064 3.457 -1.269", "H -3.910 2.327 -0.529", "H -2.990 1.806 -2.558", "H 2.869 -2.488 1.066", "H 1.637 1.207 1.898", "H 1.321 0.142 3.146", "H 1.819 -0.462 1.636", "H 0.271 0.206 1.812", "H 1.493 -2.169 0.408", "H -0.661 -1.741 0.467", "H -0.412 -2.684 -0.738", "H -2.049 -0.268 1.670", "H -1.602 0.460 0.349"], "intermediate 2": ["Si 1.047 -1.561 -1.200", "Si -1.012 1.595 -2.710", "F 0.534 -2.554 -2.432", "N -1.621 0.012 1.928", "O 1.750 -0.115 0.668", "O -0.094 1.846 0.436", "O 0.637 -1.447 2.801", "H 2.036 -2.414 -0.514", "H -0.203 -1.320 -0.461", "H 1.605 -0.418 -1.941", "H 0.010 1.863 -3.813", "H -2.212 2.230 -3.413", "H -1.318 0.149 -3.099", "H 0.025 2.775 0.691", "H -2.232 -0.524 1.302", "H -0.880 -0.617 2.320", "H -2.183 0.410 2.687", "H -1.150 0.776 1.387", "H 2.672 0.180 0.613", "H -0.398 1.861 -0.539", "H 1.191 0.704 0.607", "H 0.626 -2.395 2.599", "H 1.170 -1.037 2.080"], "held point 2": ["Si 0.014 -0.962 -2.097", "Si -0.569 2.924 -1.633", "F -1.053 -1.036 -3.336", "N -1.084 -0.342 2.039", "O 2.213 -0.773 0.446", "O 0.736 1.538 1.065", "O 0.365 -2.720 1.419", "H 0.649 -2.296 -2.030", "H -0.766 -0.669 -0.883", "H 0.986 0.095 -2.431", "H 0.340 3.328 -2.793", "H -1.526 4.112 -1.732", "H -1.428 1.933 -2.419", "H 0.350 2.035 0.265", "H -1.963 -0.284 1.513", "H -0.631 -1.263 1.856", "H -1.287 -0.246 3.039", "H -0.438 0.426 1.726", "H 1.747 0.064 0.662", "H 1.091 2.225 1.651", "H 1.632 -1.475 0.800", "H 0.002 -3.299 0.730", "H 0.620 -3.315 2.142"], "intermediate 3": ["Si 0.291 -1.039 -1.949", "Si -0.577 3.092 -1.525", "F -0.636 -1.176 -3.358", "N -1.149 -0.354 2.014", "O 1.544 -0.877 -0.157", "O 0.737 1.454 0.996", "O 0.465 -2.697 1.637", "H 0.899 -2.386 -1.976", "H -0.817 -0.812 -1.000", "H 1.114 0.114 -2.357", "H 0.335 3.490 -2.686", "H -1.417 4.369 -1.510", "H -1.549 2.242 -2.342", "H 0.345 2.042 0.258", "H -1.963 -0.370 1.389", "H -0.652 -1.267 1.958", "H -1.466 -0.185 2.974", "H -0.491 0.404 1.709", "H 1.371 -0.008 0.288", "H 1.284 2.041 1.541", "H 1.267 -1.558 0.499", "H 0.074 -3.481 1.219", "H 0.992 -3.039 2.377"], "saddle 2": ["Si 0.369 -2.896 0.507", "Si -1.982 0.163 -1.628", "F 0.498 -4.607 0.763", "N 0.267 2.559 0.256", "O 2.253 0.698 -0.650", "O 0.182 -0.943 0.285", "O -0.515 0.782 2.301", "H 1.469 -2.581 1.450", "H -1.044 -2.848 0.951", "H 0.677 -2.998 -0.941", "H -1.946 -0.145 -3.111", "H -1.969 1.684 -1.691", "H -3.455 -0.061 -1.349", "H 0.989 -0.476 -0.034", "H 0.584 3.494 0.533", "H -0.099 2.033 1.086", "H 1.057 2.013 -0.146", "H -0.479 2.642 -0.447", "H 3.119 0.697 -0.210", "H -0.651 -0.584 -0.455", "H 2.451 0.609 -1.596", "H -1.469 0.714 2.459", "H -0.308 0.050 1.668"], "the products' complex": ["Si 1.021 0.356 -2.062", "Si -2.447 1.712 -0.264", "F 0.169 0.918 -3.514", "N 0.556 -2.431 0.560", "O 1.818 -0.275 -0.508", "O 1.040 1.013 1.725", "O -0.698 -0.903 2.602", "H -0.274 -0.089 -1.479", "H 1.849 -0.561 -2.898", "H 1.525 1.737 -1.813", "H -2.439 0.372 0.370", "H -2.678 1.579 -1.722", "H -3.539 2.525 0.330", "H 0.614 1.837 1.443", "H 1.176 -3.162 0.924", "H -0.085 -2.848 -0.123", "H 1.124 -1.658 0.101", "H 0.010 -2.005 1.343", "H 2.786 -0.297 -0.543", "H -1.150 2.389 -0.020", "H 1.353 0.582 0.881", "H -1.597 -0.661 2.332", "H -0.135 -0.131 2.333"], "saddle 3": ["Si -1.066 -1.849 -1.171", "Si -1.638 1.655 -1.995", "F -0.324 -3.249 -0.755", "N -0.099 0.810 2.186", "O 2.195 -0.804 -0.225", "O 0.884 1.524 -0.220", "O 1.178 -1.739 2.131", "H -0.252 -1.259 -2.249", "H -1.109 -1.025 0.048", "H -2.415 -2.237 -1.632", "H -1.510 1.862 -3.487", "H -2.743 2.625 -1.646", "H -2.399 0.341 -1.959", "H 1.368 2.360 -0.311", "H 0.308 -0.141 2.329", "H 0.281 1.193 1.260", "H 0.162 1.423 2.964", "H -1.121 0.743 2.142", "H 3.149 -0.639 -0.228", "H -0.137 1.636 -0.981", "H 1.769 0.102 -0.267", "H 1.889 -1.863 2.777", "H 1.632 -1.470 1.291"], "saddle 4": ["Si -1.608 1.468 0.308", "Si -2.548 -1.954 -0.171", "F -1.501 3.081 0.573", "N 1.917 -0.223 1.515", "O 1.471 0.420 -2.044", "O 0.500 -1.453 -0.412", "O 2.026 2.175 -0.026", "H -1.160 1.244 -1.077", "H -0.742 0.827 1.314", "H -3.030 1.116 0.499", "H -3.517 -1.308 -1.130", "H -2.762 -3.421 -0.457", "H -3.253 -1.791 1.153", "H 1.404 -0.146 2.399", "H 2.823 -0.667 1.693", "H 1.353 -0.798 0.804", "H 2.064 0.726 1.107", "H 0.747 0.721 -2.613", "H 1.076 -0.315 -1.485", "H 0.791 -2.350 -0.641", "H -0.788 -1.567 -0.290", "H 1.850 1.625 -0.833", "H 2.886 2.593 -0.185"]}, "notes_on_the_results": {"doubts": ["The highest point of the climb is held point 2, and no saddle, so the barrier is only a rough one."]}, "run_times": ["search by a learned potential (OrbMol-v2) plus a model of solvation, 2 runs (15 to 23 atoms): 397 to 1,113 s each on 16 vCPUs (AMD EPYC).", "convergence of saddles, with the descents to their ends, by B3LYP-D4 in C-PCM water, in PySCF, 6 runs (23 atoms): 319 to 557 s each on 8 vCPUs (AMD EPYC, Intel Xeon).", "relaxation of the lowest candidates by B3LYP-D4 in C-PCM water, in PySCF, 5 runs (23 atoms): 232 to 354 s each on 8 vCPUs (AMD EPYC, Intel Xeon).", "vibrations by B3LYP-D4 in C-PCM water, in PySCF, 11 runs (23 atoms): 292 to 573 s each on 16 vCPUs (AMD EPYC, Intel Xeon).", "def2-TZVPD single points in PySCF, in four functionals in SMD water, and in ωB97M-V also in C-PCM and a vacuum, 16 runs (2 to 23 atoms): 11 to 455 s each on 4 vCPUs (AMD EPYC, Intel Xeon).", "search by a learned potential (OrbMol-v2) plus a model of solvation, 4 runs (2 to 8 atoms): 11 to 21 s each on 4 vCPUs (AMD EPYC).", "relaxation of the lowest candidates by B3LYP-D4 in C-PCM water, in PySCF, 5 runs (2 to 15 atoms): 12 to 152 s each on 4 vCPUs (AMD EPYC).", "vibrations by B3LYP-D4 in C-PCM water, in PySCF, 5 runs (2 to 15 atoms): 7 to 250 s each on 4 vCPUs (AMD EPYC)."]}